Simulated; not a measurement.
{"material": "an amorphous solid of 49.0% Na₂O, 1.0% La₂O₃, 50.0% B₂O₃ by moles", "nominal_atomic_percent": {"B": 24.88, "La": 0.5, "Na": 24.38, "O": 50.25}, "how_its_cells_were_made": "The learned potential PET-MAD-S 1.6 cooled 6 melts of about 100 atoms (starting temperature 1600 to 2500 K) at 44 to 70 K/ps, with its pressure corrected to DFT's, to 45% of their starting temperature, and then to 300 K in a few ps. VASP, in r²SCAN+rVV10 without spin, then relaxed each glass's atoms and volume at 0 K. Springs kept the hot anions from pairing. So fast a quench leaves more disorder than a real glass has, and the composition may really crystallise or unmix.", "caution": "Some of these results are doubtful; see the notes after them.", "cell": "Number 5 of 6. One cell's values scatter about the glass's.", "atoms_in_the_cell": {"B": 25, "Na": 25, "O": 50}, "structure": {"method": "A learned potential's quench, last relaxed in r²SCAN+rVV10 by our DFT code.", "cubic_cell_side_angstrom": 10.665, "positions_angstrom": {"B": [[3.8, 3.24, 9.49], [3.44, 7.87, 1.62], [5.69, 4.4, 2.85], [8.02, 4.26, 6.79], [6.77, 3.74, 0.86], [9.88, 0.59, 2.26], [10.0, 5.82, 0.52], [1.42, 2.32, 4.08], [5.6, 8.58, 2.58], [2.45, 5.5, 6.22], [10.19, 8.66, 9.25], [4.05, 0.89, 10.4], [4.42, 6.93, 8.03], [2.46, 0.72, 5.75], [8.43, 8.06, 9.63], [4.09, 4.49, 7.48], [7.41, 0.22, 9.3], [6.95, 2.93, 5.97], [8.24, 0.23, 7.55], [0.51, 2.08, 6.37], [6.9, 8.11, 3.94], [8.98, 2.4, 0.94], [0.49, 1.53, 0.35], [4.05, 10.23, 1.78], [1.1, 7.17, 4.96]], "Na": [[6.57, 1.03, 1.75], [5.49, 8.92, 10.04], [10.5, 4.52, 5.92], [6.89, 5.51, 8.86], [9.75, 9.01, 5.22], [1.42, 10.05, 3.28], [4.39, 5.82, 0.19], [3.01, 9.25, 7.96], [6.8, 8.46, 6.78], [1.89, 9.91, 10.63], [2.25, 5.25, 2.9], [0.24, 0.53, 8.38], [8.64, 1.41, 4.59], [4.91, 6.06, 4.75], [4.26, 2.68, 4.6], [10.36, 6.64, 7.46], [3.31, 2.97, 1.51], [9.29, 8.42, 2.11], [8.59, 5.8, 4.04], [8.93, 3.09, 8.92], [4.98, 1.1, 7.55], [2.0, 6.4, 9.71], [1.15, 3.67, 9.02], [3.65, 8.65, 5.22], [7.09, 6.49, 1.31]], "O": [[8.88, 1.58, 2.05], [6.32, 4.75, 0.16], [3.05, 9.26, 1.8], [8.67, 0.74, 8.83], [1.66, 5.5, 7.3], [7.27, 7.53, 9.86], [5.48, 8.23, 4.02], [8.88, 0.12, 6.43], [1.56, 3.04, 3.0], [10.55, 6.61, 5.07], [3.08, 4.12, 10.16], [4.7, 7.54, 6.87], [9.79, 10.4, 3.26], [8.71, 5.16, 7.42], [4.47, 2.16, 10.07], [9.44, 6.09, 1.62], [9.11, 8.28, 8.38], [7.8, 7.87, 4.84], [1.43, 1.44, 10.12], [0.76, 8.94, 8.95], [6.24, 2.02, 5.41], [6.93, 10.46, 7.98], [3.5, 0.02, 6.13], [3.93, 7.46, 9.16], [1.4, 8.46, 4.79], [2.27, 6.25, 5.06], [7.94, 3.05, 0.38], [3.85, 0.77, 1.17], [9.49, 8.54, 10.49], [6.54, 5.35, 3.26], [0.39, 2.52, 5.03], [10.16, 2.52, 0.26], [4.73, 5.49, 8.13], [5.25, 9.97, 2.33], [6.25, 3.28, 2.05], [2.58, 6.95, 1.32], [4.84, 7.7, 1.69], [0.3, 0.56, 1.37], [3.61, 4.66, 6.18], [3.91, 10.52, 9.59], [1.41, 1.04, 6.61], [3.94, 3.26, 8.07], [2.36, 1.29, 4.43], [6.95, 3.46, 7.31], [10.54, 2.67, 7.36], [8.08, 3.73, 5.47], [7.06, 8.38, 2.54], [6.9, 0.08, 10.46], [10.53, 5.56, 10.07], [4.36, 4.33, 3.08]]}}, "density": {"method": "The volume that VASP's r²SCAN+rVV10 gave after the learned potential's quench.", "known_error": "It was 4% from the measured density (root mean square) in 45 oxide glasses and dense films.", "g_per_cm3": 2.25}, "thermal_conductivity": {"method": "Calculated by the harmonic theory of Allen and Feldman, in r²SCAN+rVV10 without spin, by our plane-wave PAW DFT code. That relaxed the cell's atoms again at its volume, to 0.003 eV/Å, and found its force constants by perturbation theory, at 500 eV and Γ. They were interpolated to 4×4×4 wavevectors, with the long-ranged forces of the Born charges. A mode's diffusivity sums its couplings to the others by the heat flux, and we gave that sum's delta function a Gaussian's standard deviation of 1.1 meV, which is four spacings of the lower half of the modes. The modes have Bose–Einstein statistics, and the structure is frozen at every temperature. Anharmonicity, the long free paths of sound waves, any electrons' heat and a film's interfaces are left out.", "known_error": "It usually reads low, and it failed its check on films. For about 55 bulk oxide glasses at room temperature, it gave a median 0.8 of the measured value, and 0.65 to 1.1 for eight in ten. About a quarter of those were measured as diffusivities, which we multiplied by our own heat capacities. For 19 oxide and nitride films the median was 0.8 too, but that range was 0.5 to 1.6, and it predicted the changes between one laboratory's films no better than assuming none. In–Zn and In–Ga–Zn oxides read 0.45 to 0.75, and no oxide of Hf or Zr could be checked. Other temperatures are nearly unchecked, and the cold values can be much lower still, as Si₃N₄'s was at 100 K.", "at_300_k_w_per_m_k": 0.574, "along_x_y_and_z_at_300_k_w_per_m_k": [0.583, 0.608, 0.532], "by_temperature_w_per_m_k": {"100 K": 0.405, "150 K": 0.489, "200 K": 0.531, "250 K": 0.557, "300 K": 0.574, "400 K": 0.599, "500 K": 0.616, "600 K": 0.629}}, "dielectric_response": {"method": "Perturbation theory in r²SCAN+rVV10 by our DFT code, on a shifted 2×2×2 mesh, with the ions' part from the harmonic modes at Γ. One soft mode can dominate that part in a cell.", "known_error": "These weren't themselves checked against measurements. In 356 oxide cells both constants were a median 2% above those of a method in VASP, whose static constant erred by about 25% against measured oxides. That one was 1.6 to 1.8 times too high for five of nine films with much La or Zr, and only 0.4 to 0.6 of the four highest measured constants, those of Nb₂O₅, SrTa₂O₆, LaLuO₃ and a bismuth borate.", "electronic_dielectric_constant": 2.22, "static_dielectric_constant": 6.83, "mean_born_charges_e": {"B": 1.84, "Na": 1.06, "O": -1.45}}, "notes_on_the_results": {"caution": ["In this cell, as last relaxed in r²SCAN+rVV10 by our DFT code, boron has only two neighbours within 2 Å at 1 of 25 sites. The learned potential's fast quench often leaves such atoms, which a real glass needn't have. In r²SCAN+rVV10, cells with them typically have a harmonic mode at 1,800 to 2,100 cm⁻¹, which cells without them lack."]}, "run_times": ["r²SCAN+rVV10 relaxation, perturbation theory with a field and Allen–Feldman sums in our DFT code (100 atoms): 491 s on 16 vCPUs (AMD EPYC)."]}